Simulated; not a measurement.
{"formula": "TiMnIrAl", "space_group": "I-4m2", "property": "Mössbauer parameters", "of": {"nucleus": "193Ir"}, "method": {"name": "r²SCAN", "program": "dft", "known_error": "These runs use the DFT code's usual PAW data, as the ground state did."}, "notes": ["The hyperfine field rests on the calculated magnetic order, leaves out its orbital and dipolar parts, which can be as large, and isn't given as a value. It has hardly been tested at this nucleus, and may be several times off.", "Spin–orbit coupling is left out, which can move the gradients at and beside Ir. In our tests it moved some heavy elements' by next to nothing, and Bi's in Bi₂Se₃ by over half.", "The gradients are those of the magnetic state, whose order, uneven filling of the orbitals or slight distortion can give a site a gradient or an asymmetry that the structure's symmetry forbids.", "The remaining notes are on the crystal's structure and ground state.", "r²SCAN can choose the wrong magnetic order, or give one to a crystal that really has none."], "caution": "The crystal's structure or ground state is in some doubt; see the notes after the results.", "values": {"sites": {"Ir": {"isomer_shift_mm_per_s": 1.0, "quadrupole_splitting_mm_per_s": -0.14, "Vzz_1e21_V_per_m2": -0.91, "asymmetry": 0, "Vzz_axis": "along c (towards a neighbouring Mn)", "contact_hyperfine_field_T": null}}}, "structure": {"cell": {"a": 4.419, "c": 5.902}, "sites": [["Ti", "2a", 0, 0, 0], ["Mn", "2c", 0, 0.5, 0.25], ["Ir", "2d", 0, 0.5, 0.75], ["Al", "2b", 0, 0, 0.5]], "relaxed_in": "r²SCAN", "starting_structure": "a calculated one from the Open Quantum Materials Database"}, "ground_state": {"method": "r²SCAN", "program": "dft", "energy_above_hull_meV_per_atom": 0, "magnetic_order": "antiferromagnetic"}, "notes_on_the_results": {"notes": ["The parameters are for atoms at rest. Velocities are for the γ ray of 73 keV. The splitting has the sign of eQVzz, for the ground level's tabulated quadrupole moment Q of +751 mb (Stone, IAEA, INDC(NDS)-0833, 2021).", "At Ir the calculation gives a contact hyperfine field of zero.", "By Löwdin's projections in the DFT code, Ir's d orbitals hold 8.06 electrons, and dxy + dx²−y² − (dxz + dyz)/2 − dz² is +0.03, with z along the axis of Vzz. These counts move charge from anions to cations, so they compare only between sites with like neighbours, and to about 0.03 electron. A positive imbalance makes Vzz more positive, but uneven p orbitals, which aren't counted, often outweigh it.", "The isomer shift is against Ir metal, from the density at the nucleus by a straight line that is fitted to the measured shifts of 7 sites. So few sites make the known error itself unsure, and five of them are complex ions, which we calculated in salts of our own choice.", "The remaining notes are on the crystal's structure and ground state.", "The crystal's relaxation began in space group F-43m with 4 atoms in the primitive cell, and didn't keep that symmetry.", "Calculated moments can open a gap as narrow as this crystal's in one that is really a metal, as r²SCAN's do in TaSe₂, though a real gap may also be wider."]}, "run_times": {"this_property": ["r²SCAN single point with electric field gradients (16 atoms, 1,024 k-points, spin-polarised): 2.8 min on 16 vCPUs (Intel Xeon).", "r²SCAN single point (16 atoms, 1,024 k-points, spin-polarised): 58 s on 16 vCPUs (AMD EPYC).", "Together these used 61 vCPU-minutes."]}}